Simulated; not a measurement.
{"formula": "Ge3N4", "space_group": "Fd-3m", "property": "the elastic constants, and the bulk, shear and Young's moduli", "method": {"name": "small strains, starting from the crystal as relaxed in PBE", "program": "our DFT code", "run_in": "PBE", "as_run": ["Our DFT code strained the relaxed crystal, in PBE."], "in_general": "The cell is strained slightly along each independent direction, its atoms are relaxed, and the elastic constants are read from the stresses, in the ground state's own method and magnetic order. The moduli are Hill's means for a dense polycrystal at 0 K. They say how a perfect crystal gives at first, and nothing of when it yields or breaks. Our DFT code, VASP or ABINIT gives the forces and stresses, and our own scripts fit the constants to them. Outside our DFT code they also relax the atoms, and they correct VASP's stress for its cutoff."}, "notes": ["Our DFT code strained the relaxed crystal, in PBE."], "structure": {"origin_choice": 2, "cell": {"a": 8.313}, "sites": [["Ge", "8a", 0.125, 0.125, 0.125], ["Ge", "16d", 0.5, 0.5, 0.5], ["N", "32e", 0.2582, 0.2582, 0.2582]], "relaxed_in": "PBE", "starting_structure": "a calculated one from the Materials Project"}, "values": {"bulk_modulus_in_GPa": 213, "shear_modulus_in_GPa": 158, "Young's_modulus_in_GPa": 379}, "notes_on_the_results": {"notes": ["Elastic constants in GPa (atoms relaxed under strains of about 1%): C₁₁ = 347, C₁₂ = 145, C₄₄ = 213.", "A polycrystal, by Hill's mean: bulk modulus 213 GPa, shear modulus 158 GPa, Young's modulus 379 GPa, Poisson's ratio 0.20."]}, "run_times": {"this_calculation": ["Our DFT code, PBE relaxation in a fixed cell for the elastic constants, 2 runs (14 atoms, 5×5×5 k-mesh, 4 steps): 17 to 26 s each on 4 vCPUs (AMD EPYC)."]}}